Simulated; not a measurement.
{"formula": "ScMgNiGa", "space_group": "F-43m", "property": "Bader charges", "method": {"name": "r²SCAN, with Bader's analysis of the density", "program": "our DFT code", "known_error": "In our tests on over 100 crystals, our DFT code's and VASP's mean charges of an element differed by 0.01 e in the median, and by about 0.3 e at most, in perchlorates, where our DFT code's match a calculation with all the electrons."}, "notes": ["A Bader charge is not an oxidation state: in a salt it's usually smaller, and in an alloy it also counts how the atoms share the space.", "Our own script averages the atoms' charges, and gives any maximum of the density on a bond between two like atoms of a non-metal or metalloid to those atoms.", "Electrons between the atoms, as in an electride, count as an atom's unless the density has a maximum there."], "structure": {"cell": {"a": 6.377}, "sites": [["Sc", "4a", 0, 0, 0], ["Mg", "4b", 0.5, 0.5, 0.5], ["Ni", "4c", 0.25, 0.25, 0.25], ["Ga", "4d", 0.75, 0.75, 0.75]], "relaxed_in": "r²SCAN", "starting_structure": "a calculated one from the Alexandria database"}, "values": {"mean_charges_e": {"Sc": 1.43, "Mg": 1.57, "Ni": -1.49, "Ga": -1.51}, "mean_basin_volumes_Å3": {"Sc": 11.3, "Mg": 5.7, "Ni": 22.6, "Ga": 25.3}}, "ground_state": {"method": "r²SCAN", "program": "our DFT code", "energy_above_hull_meV_per_atom": 126, "magnetic_order": "none"}, "run_times": {"this_property": ["Our DFT code, r²SCAN single point with Bader charges (4 atoms, 15×15×15 k-mesh): 23 s on 4 vCPUs (Intel Xeon)."]}}